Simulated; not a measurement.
{"formula": "ZnGeO3", "space_group": "R-3", "property": "point defect", "of": {"defect": "interstitial Ge"}, "method": {"name": "DD-RSH-CAM supercell at one k-point, with the atoms held where r²SCAN left them after a search in PBEsol, and corrected for its size", "program": "VASP 6.6.1, with our DFT code for the band gap and the permittivities, and pydefect 0.10.1 for the correction", "known_error": "This sort of defect wasn't checked systematically, but donors' levels deeper than 0.1 eV were 0.4 eV from measured ones on average, and anion vacancies' 0.2 eV."}, "notes": ["Charges from +4 to 0 were calculated, in a supercell of 80 atoms whose images lie 9.9 Å apart. There, at one mean-value k-point, away from Γ, VASP relaxed 20 defect structures with PBEsol, and then, with r²SCAN, the best at each charge that the defect held. A relaxation stops, often at its first step in the second functional, once it is predicted to gain under 4 meV more in the first or 8 meV in the second, and that gain is counted. One that runs out of steps may have up to 50 meV left. The size correction (after Kumagai and Oba) uses a static permittivity of 11.9 to 18.6 by axis.", "In our tests on nine oxides of Zn, Cd or main-group metals, DD-RSH-CAM's gap was always wider than the measured one, by 0.7 eV on average. So this gap may be too wide, and levels may lie nearer one edge or both than is given.", "The remaining notes are on the crystal's structure and ground state.", "The gap in r²SCAN is typically 20 to 30% too narrow, by our tests."], "caution": "Some of these results are doubtful; see the notes after them.", "values": {"host_band_gap_eV": 5.83, "stable_charges": [4, 2, 0], "further_charges_may_be_stable": true, "transition_levels": [{"charges": "+4/+2", "above_valence_band_eV": 4.28, "below_conduction_band_eV": 1.55}, {"charges": "+2/0", "above_valence_band_eV": 5.3, "below_conduction_band_eV": 0.53}]}, "structure": {"cell": {"a": 4.966, "c": 13.852}, "sites": [["Zn", "6c", 0, 0, 0.1326], ["Ge", "6c", 0, 0, 0.3437], ["O", "18f", 0.015, 0.3765, 0.9237]], "relaxed_in": "r²SCAN", "starting_structure": "a calculated one from the Materials Project"}, "ground_state": {"method": "r²SCAN", "program": "our DFT code", "energy_above_hull_meV_per_atom": 16, "magnetic_order": "none"}, "notes_on_the_results": {"notes": ["VASP then ran DD-RSH-CAM on five of the defect's structures and on the perfect cell, with the atoms held. Those are the states that were stable in r²SCAN or might become so, and the hybrid hasn't tested any other charge. The valence-band top is the perfect cell's highest level, moved by r²SCAN's step from its k-point to the true top, and the gap of 5.8 eV is DD-RSH-CAM's by our DFT code. DD-RSH-CAM's share of exact exchange falls from 100% at short range to 25% at long range, which is the inverse of the crystal's electronic permittivity, and is half way between at 0.3 Å.", "As the Fermi level rises through the gap, the defect's charge goes from +4 to +2, then 0. (+4/+2) lies 4.28 eV above the valence-band top and 1.55 eV below the conduction-band bottom. It takes more than one electron at once (negative U), and there the charge +3 lies 0.55 eV higher. (+2/0) lies 5.30 eV above the valence-band top and 0.53 eV below the conduction-band bottom. It takes more than one electron at once (negative U), and there the charge +1 lies 0.35 eV higher. No negative state was found to be stable in the gap.", "Counting from the valence-band top, the study from r²SCAN's energies, in HSE06's gap of 4.4 eV, has (+4/+2) at 3.08 eV; (+2/0) at 4.31 eV. That puts (+4/+2) 1.34 eV and (+2/0) 0.11 eV below HSE06's conduction-band bottom.", "At a charge of +2, it has 4 O at 1.97 to 2.29 Å, and one Zn atom has moved 2.8 Å away from it. At a charge of 0, it has 3 O at 2.08 Å and 1 Ge at 2.26 Å. At a charge of +4, it has 6 O at 1.90 Å.", "At a charge of +1, DD-RSH-CAM leaves a force of 0.9 eV/Å, net of any in the perfect cell, on an atom of a localised state that misses being stable by 0.35 eV, so that state might gain up to some tenths of an eV by relaxing.", "No run was made at a negative charge, since the search stops where PBEsol shows no level of the defect's own for more electrons, so such a state isn't ruled out.", "Only its likeliest places were calculated, so a lower one may have been missed. At a charge of +2 it has pushed one Zn so far that it may have taken that atom's site, and left that atom as the interstitial. The two may then cost less apart. Only the nearest neighbours are listed, so longer bonds may be left out.", "The remaining notes are on the crystal's structure and ground state.", "Learned potentials relaxed some other structures of this formula and put them higher, and DFT didn't calculate them, so one may still be lower."]}, "run_times": {"this_property": ["Our DFT code, r²SCAN DFPT permittivity and Born charges with their ground state (10 atoms, 98 k-points, further k-points of its own for the field's response): 6 s on 16 vCPUs (AMD EPYC).", "Our DFT code, RPA@r²SCAN dielectric matrix at one q-point with its ground state (10 atoms, 9 k-points, 885 empty bands, 150 eV screening cutoff): 11 s on 4 vCPUs (AMD EPYC).", "Our DFT code, DD-RSH-CAM single point (10 atoms, 4×4×4 k-mesh): 13 s on 16 vCPUs (AMD EPYC).", "Our DFT code, DD-RSH-CAM's screened stand-in single point with band energies (10 atoms, 4×4×4 k-mesh, bands at 1 k-point): 19 s on 16 vCPUs (AMD EPYC).", "Our DFT code, r²SCAN single point (10 atoms, 98 k-points): 5 s on 4 vCPUs (Intel Xeon 6975P-C).", "Our DFT code, HSE06 single point with band energies (10 atoms, 4×4×4 k-mesh, bands at 1 k-point): 23 s on 16 vCPUs (AMD EPYC).", "Our DFT code, r²SCAN single point with band energies (10 atoms, 6×6×6 k-mesh, bands at 4 k-points): 7 s on 4 vCPUs (Intel Xeon Platinum 8175M).", "Our DFT code, r²SCAN DFPT Γ-point phonons, permittivity and Born charges with their ground state (10 atoms, 98 k-points, further k-points of its own for the field's response): 24 s on 4 vCPUs (AMD EPYC).", "pydefect, finite-size charge corrections, 22 runs: 2 to 4 s each on 4 vCPUs (AMD EPYC), summing to 59 s.", "Its runs, timed or not, include those on the perfect crystal, and the semilocal search for the defect's structures."]}}